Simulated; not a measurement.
{"series": "Trapped holes in amorphous In–Zn oxide (In:Zn = 1:2)", "what_changes": "the site", "about": "These values are gathered from the members' own records, and the series may have further members that aren't given here. A pair of members is compared in the methods that have both. The methods disagree on it if two put it in opposite orders, each by more than any stated margin, and it's otherwise too close to tell if one is within that margin. Signs are counted likewise. A percentage is null where the mean size is within the margin. Agreement between methods doesn't show that they're right.", "quantities": [{"quantity": "the level (+2/0) from the conduction edge, in eV", "methods_and_checks": ["Plane-wave PAW DFT in our DFT code, in periodic amorphous cells of about 72 metal atoms that a learned potential quenched and r²SCAN relaxed. r²SCAN found the structures, and the hybrids are single points there. DD-PBE0 has 1/ε∞ of exact exchange, and HISS is a double range-separated hybrid. Each site is an O that was chosen for having the largest share of its cell's highest filled level in r²SCAN. \"HSE06, relaxed\" is no single point, but has each structure converged again in HSE06. At each charge DFT relaxed starting structures about the site. Where a first round of those gave a form of the wanted sort, with an even number of electrons, a learned potential proposed more. The lowest form of that sort was taken, which needn't be the lowest in the cell. Where hops were searched, it then settled, step by step, into any lower minimum that it reaches with its charge kept, either over less than 0.2 eV or, if that minimum is no hop away, by a way no higher than its lowest hop. The film wasn't annealed about it. No atom comes or goes, and charge 0 is the perfect film. At +2 two O are bonded, as a peroxide. The first starts lay within about 3.5 Å of the chosen O, and were followed wherever they relaxed to. At +1 one hole is trapped, within 4.2 Å of the chosen O, and may lie on other atoms. A single hole counts as trapped if two atoms have at least 0.45 of its spin in r²SCAN, by Hirshfeld's moments. r²SCAN tends to spread a hole, and to distort the film too little about it. It may find none where a hybrid would, and the hybrids' single points may bind one too weakly. That, or a missed form, would make the correlation energy U too low. So a hole was also relaxed in HSE06 directly, with the metals pushed back from one O near the defect, and the spin set there. It began from r²SCAN's lowest minimum, or from the form with no hole, and r²SCAN's starts may include its result. In \"HSE06, relaxed\", levels and comparisons between sites take the lower of the two forms, unless that hole went over 4.2 Å away. Where it's over 0.1 eV the lower, those comparisons leave out the other methods' values that involve this charge, as a film's means always do. They leave out those values in every method where HSE06's hole didn't stay at the defect, and r²SCAN's lies over 0.2 eV above one that spread or went elsewhere. A formation energy has the Fermi level at the same method's conduction edge and has Kumagai and Oba's correction for a charge's images. A level (q/q′) is the Fermi level at which those charges' lowest forms tie. Unless they say otherwise, levels are counted from the same method's conduction edge in the perfect cell, with its atoms at rest, so a positive one is in the band. The valence edge is that cell's highest filled level, and a level under it means that the holes would rather be in the band. Two charges' forms may lie at different places, and what is calculated from both then includes the energy of that move. A site that has no such form, as one that traps nothing, has no value. At 30 sites of ten such defects in three compositions, r²SCAN's search was repeated with up to twice the starts and other random shakes. Of their 55 forms, 51 kept their energy within 0.05 eV. The other four differed by 0.3 to 0.5 eV (20 to 35% of r²SCAN's mean gap), two each way, so a search can miss a lower form. In cells four times as large, relaxed again in r²SCAN at the lower cutoff and with no new search, 55 formation energies moved by 0.13 eV, and 39 levels by 0.12 (root mean squares; both about 9% of that gap). Those of charged added O, of two holes and of two trapped electrons moved by up to 0.5. One lone hole spread further there. At the same structures, 16 r²SCAN levels differed in VASP by 0.04 eV, and 47 formation energies by 0.08 (root mean squares; 3 and 6% of that gap). From each method's conduction edge, 27 two-electron levels of added O, and of N, F or Cl in an O's place, lay on average 0.60 eV higher in r²SCAN than in the RPA with G₀W₀'s edge, and 0.42 higher in HSE06 (20 and 14% of G₀W₀'s gap). DD-PBE0's and HISS's differed from the RPA's by 2 and 4% of it (root mean squares). No energy or level of this defect in an amorphous film was compared with a measurement, so those and their trends with composition are unchecked. We found no sound measured energy of a peroxide of In, Ga or Zn. In crystals, the enthalpies of making Li₂O₂, SrO₂ and BaO₂ from their metals' oxides and O₂ were compared with measured ones, at 298 K and with r²SCAN's harmonic modes. HSE06's were too high by 0.29 eV for each added O (a root mean square; 49% of their size), which misses our bar of 0.2 eV, DD-PBE0's by 49%, HISS's by 41% and r²SCAN's by 27%. HSE06's changes between metals were off by 17% of the measured changes, within our bar of 50%. In crystalline β-Ga₂O₃ a spin resonance is put down to a hole that traps itself on one O, though that is disputed. r²SCAN's search found none there, which is a miss. HSE06's direct relaxation was added after that, and so doesn't count, but traps one, with its level 0.14 eV (3% of the gap) over the valence edge. HSE06's gap of amorphous InGaZnO₄ is 21% under measured ones, and DD-PBE0's and HISS's are 8 to 9% over."], "members": [{"member": "cell 1, site 133", "r²SCAN": -1.17, "HSE06": -1.4, "DD-PBE0": -1.7, "HISS": -1.92, "HSE06, relaxed": -1.42}, {"member": "cell 2, site 154", "note": "Its defect led to a lower form of the cell.", "r²SCAN": -1.2, "HSE06": -1.39, "DD-PBE0": -1.7, "HISS": -1.92, "HSE06, relaxed": -1.41}, {"member": "cell 3, site 124", "r²SCAN": -1.04, "HSE06": -1.23, "DD-PBE0": -1.53, "HISS": -1.72, "HSE06, relaxed": -1.25}, {"member": "cell 4, site 128", "r²SCAN": -1.31, "HSE06": -1.44, "DD-PBE0": -1.74, "HISS": -1.86, "HSE06, relaxed": -1.48}, {"member": "cell 5, site 143", "r²SCAN": -1.07, "HSE06": -1.23, "DD-PBE0": -1.53, "HISS": -1.65, "HSE06, relaxed": -1.22}, {"member": "cell 6, site 76", "r²SCAN": -1.42, "HSE06": -1.66, "DD-PBE0": -1.97, "HISS": -2.2, "HSE06, relaxed": -1.68}, {"member": "cell 7, site 90", "note": "Its defect led to a lower form of the cell.", "r²SCAN": -1.09, "HSE06": -1.29, "DD-PBE0": -1.59, "HISS": -1.78, "HSE06, relaxed": -1.32}], "agreement": {"margin": 0.05, "all methods": {"on_each_member's_sign": {"agree": 7, "disagree": 0}, "on_each_pair's_order": {"agree": 15, "disagree": 2, "too_close_to_tell": 4}}, "HSE06 against r²SCAN": {"on_each_member's_sign": {"agree": 7, "disagree": 0}, "on_each_pair's_order": {"agree": 15, "disagree": 0, "too_close_to_tell": 6}, "mean_difference": -0.191, "mean_absolute_difference_as_percent_of_the_mean_size": 16.1, "mean_absolute_difference_in_changes_between_members_as_percent_of_their_mean_size": 27.7}, "DD-PBE0 against r²SCAN": {"on_each_member's_sign": {"agree": 7, "disagree": 0}, "on_each_pair's_order": {"agree": 15, "disagree": 0, "too_close_to_tell": 6}, "mean_difference": -0.494, "mean_absolute_difference_as_percent_of_the_mean_size": 41.7, "mean_absolute_difference_in_changes_between_members_as_percent_of_their_mean_size": 29.5}, "HISS against r²SCAN": {"on_each_member's_sign": {"agree": 7, "disagree": 0}, "on_each_pair's_order": {"agree": 15, "disagree": 2, "too_close_to_tell": 4}, "mean_difference": -0.679, "mean_absolute_difference_as_percent_of_the_mean_size": 57.2, "mean_absolute_difference_in_changes_between_members_as_percent_of_their_mean_size": 61.8}, "HSE06, relaxed against r²SCAN": {"on_each_member's_sign": {"agree": 7, "disagree": 0}, "on_each_pair's_order": {"agree": 17, "disagree": 0, "too_close_to_tell": 4}, "mean_difference": -0.211, "mean_absolute_difference_as_percent_of_the_mean_size": 17.8, "mean_absolute_difference_in_changes_between_members_as_percent_of_their_mean_size": 29.5}}}, {"quantity": "the level (+2/+1) from the conduction edge, in eV", "methods_and_checks": ["Plane-wave PAW DFT in our DFT code, in periodic amorphous cells of about 72 metal atoms that a learned potential quenched and r²SCAN relaxed. r²SCAN found the structures, and the hybrids are single points there. DD-PBE0 has 1/ε∞ of exact exchange, and HISS is a double range-separated hybrid. Each site is an O that was chosen for having the largest share of its cell's highest filled level in r²SCAN. \"HSE06, relaxed\" is no single point, but has each structure converged again in HSE06. At each charge DFT relaxed starting structures about the site. Where a first round of those gave a form of the wanted sort, with an even number of electrons, a learned potential proposed more. The lowest form of that sort was taken, which needn't be the lowest in the cell. Where hops were searched, it then settled, step by step, into any lower minimum that it reaches with its charge kept, either over less than 0.2 eV or, if that minimum is no hop away, by a way no higher than its lowest hop. The film wasn't annealed about it. No atom comes or goes, and charge 0 is the perfect film. At +2 two O are bonded, as a peroxide. The first starts lay within about 3.5 Å of the chosen O, and were followed wherever they relaxed to. At +1 one hole is trapped, within 4.2 Å of the chosen O, and may lie on other atoms. A single hole counts as trapped if two atoms have at least 0.45 of its spin in r²SCAN, by Hirshfeld's moments. r²SCAN tends to spread a hole, and to distort the film too little about it. It may find none where a hybrid would, and the hybrids' single points may bind one too weakly. That, or a missed form, would make the correlation energy U too low. So a hole was also relaxed in HSE06 directly, with the metals pushed back from one O near the defect, and the spin set there. It began from r²SCAN's lowest minimum, or from the form with no hole, and r²SCAN's starts may include its result. In \"HSE06, relaxed\", levels and comparisons between sites take the lower of the two forms, unless that hole went over 4.2 Å away. Where it's over 0.1 eV the lower, those comparisons leave out the other methods' values that involve this charge, as a film's means always do. They leave out those values in every method where HSE06's hole didn't stay at the defect, and r²SCAN's lies over 0.2 eV above one that spread or went elsewhere. A formation energy has the Fermi level at the same method's conduction edge and has Kumagai and Oba's correction for a charge's images. A level (q/q′) is the Fermi level at which those charges' lowest forms tie. Unless they say otherwise, levels are counted from the same method's conduction edge in the perfect cell, with its atoms at rest, so a positive one is in the band. The valence edge is that cell's highest filled level, and a level under it means that the holes would rather be in the band. Two charges' forms may lie at different places, and what is calculated from both then includes the energy of that move. A site that has no such form, as one that traps nothing, has no value. At 30 sites of ten such defects in three compositions, r²SCAN's search was repeated with up to twice the starts and other random shakes. Of their 55 forms, 51 kept their energy within 0.05 eV. The other four differed by 0.3 to 0.5 eV (20 to 35% of r²SCAN's mean gap), two each way, so a search can miss a lower form. In cells four times as large, relaxed again in r²SCAN at the lower cutoff and with no new search, 55 formation energies moved by 0.13 eV, and 39 levels by 0.12 (root mean squares; both about 9% of that gap). Those of charged added O, of two holes and of two trapped electrons moved by up to 0.5. One lone hole spread further there. At the same structures, 16 r²SCAN levels differed in VASP by 0.04 eV, and 47 formation energies by 0.08 (root mean squares; 3 and 6% of that gap). From each method's conduction edge, 27 two-electron levels of added O, and of N, F or Cl in an O's place, lay on average 0.60 eV higher in r²SCAN than in the RPA with G₀W₀'s edge, and 0.42 higher in HSE06 (20 and 14% of G₀W₀'s gap). DD-PBE0's and HISS's differed from the RPA's by 2 and 4% of it (root mean squares). No energy or level of this defect in an amorphous film was compared with a measurement, so those and their trends with composition are unchecked. We found no sound measured energy of a peroxide of In, Ga or Zn. In crystals, the enthalpies of making Li₂O₂, SrO₂ and BaO₂ from their metals' oxides and O₂ were compared with measured ones, at 298 K and with r²SCAN's harmonic modes. HSE06's were too high by 0.29 eV for each added O (a root mean square; 49% of their size), which misses our bar of 0.2 eV, DD-PBE0's by 49%, HISS's by 41% and r²SCAN's by 27%. HSE06's changes between metals were off by 17% of the measured changes, within our bar of 50%. In crystalline β-Ga₂O₃ a spin resonance is put down to a hole that traps itself on one O, though that is disputed. r²SCAN's search found none there, which is a miss. HSE06's direct relaxation was added after that, and so doesn't count, but traps one, with its level 0.14 eV (3% of the gap) over the valence edge. HSE06's gap of amorphous InGaZnO₄ is 21% under measured ones, and DD-PBE0's and HISS's are 8 to 9% over."], "members": [{"member": "cell 1, site 133", "HSE06, relaxed": -0.98}, {"member": "cell 2, site 154", "note": "Its defect led to a lower form of the cell.", "r²SCAN": -1.32, "HSE06": -1.09, "DD-PBE0": -1.39, "HISS": -1.62, "HSE06, relaxed": -1.25}, {"member": "cell 3, site 124", "r²SCAN": -1.09, "HSE06": -0.96, "DD-PBE0": -1.25, "HISS": -1.42, "HSE06, relaxed": -1.03}, {"member": "cell 4, site 128", "note": "Its charges' forms lie 2.6 Å apart.", "HSE06, relaxed": -1.2}, {"member": "cell 5, site 143", "note": "Its charges' forms lie 2.2 Å apart.", "r²SCAN": -1.11, "HSE06": -0.86, "DD-PBE0": -1.15, "HISS": -1.16, "HSE06, relaxed": -0.88}, {"member": "cell 6, site 76", "note": "Its charges' forms lie 4.0 Å apart.", "HSE06, relaxed": -1.26}, {"member": "cell 7, site 90", "note": "Its defect led to a lower form of the cell.", "r²SCAN": -0.81, "HSE06": -0.83, "DD-PBE0": -1.12, "HISS": -1.3, "HSE06, relaxed": -0.88}], "agreement": {"margin": 0.05, "all methods": {"on_each_member's_sign": {"agree": 4, "disagree": 0}, "on_each_pair's_order": {"agree": 4, "disagree": 1, "too_close_to_tell": 1}}, "r²SCAN against HSE06, relaxed": {"on_each_member's_sign": {"agree": 4, "disagree": 0}, "on_each_pair's_order": {"agree": 4, "disagree": 0, "too_close_to_tell": 2}, "mean_difference": -0.0725, "mean_absolute_difference_as_percent_of_the_mean_size": 10.6, "mean_absolute_difference_in_changes_between_members_as_percent_of_their_mean_size": 72.2}, "HSE06 against HSE06, relaxed": {"on_each_member's_sign": {"agree": 4, "disagree": 0}, "on_each_pair's_order": {"agree": 5, "disagree": 0, "too_close_to_tell": 1}, "mean_difference": 0.075, "mean_absolute_difference_as_percent_of_the_mean_size": 7.4, "mean_absolute_difference_in_changes_between_members_as_percent_of_their_mean_size": 34.9}, "DD-PBE0 against HSE06, relaxed": {"on_each_member's_sign": {"agree": 4, "disagree": 0}, "on_each_pair's_order": {"agree": 5, "disagree": 0, "too_close_to_tell": 1}, "mean_difference": -0.217, "mean_absolute_difference_as_percent_of_the_mean_size": 21.5, "mean_absolute_difference_in_changes_between_members_as_percent_of_their_mean_size": 32.5}, "HISS against HSE06, relaxed": {"on_each_member's_sign": {"agree": 4, "disagree": 0}, "on_each_pair's_order": {"agree": 5, "disagree": 0, "too_close_to_tell": 1}, "mean_difference": -0.365, "mean_absolute_difference_as_percent_of_the_mean_size": 36.1, "mean_absolute_difference_in_changes_between_members_as_percent_of_their_mean_size": 34.9}}}, {"quantity": "the level (+1/0) from the conduction edge, in eV", "methods_and_checks": ["Plane-wave PAW DFT in our DFT code, in periodic amorphous cells of about 72 metal atoms that a learned potential quenched and r²SCAN relaxed. r²SCAN found the structures, and the hybrids are single points there. DD-PBE0 has 1/ε∞ of exact exchange, and HISS is a double range-separated hybrid. Each site is an O that was chosen for having the largest share of its cell's highest filled level in r²SCAN. \"HSE06, relaxed\" is no single point, but has each structure converged again in HSE06. At each charge DFT relaxed starting structures about the site. Where a first round of those gave a form of the wanted sort, with an even number of electrons, a learned potential proposed more. The lowest form of that sort was taken, which needn't be the lowest in the cell. Where hops were searched, it then settled, step by step, into any lower minimum that it reaches with its charge kept, either over less than 0.2 eV or, if that minimum is no hop away, by a way no higher than its lowest hop. The film wasn't annealed about it. No atom comes or goes, and charge 0 is the perfect film. At +2 two O are bonded, as a peroxide. The first starts lay within about 3.5 Å of the chosen O, and were followed wherever they relaxed to. At +1 one hole is trapped, within 4.2 Å of the chosen O, and may lie on other atoms. A single hole counts as trapped if two atoms have at least 0.45 of its spin in r²SCAN, by Hirshfeld's moments. r²SCAN tends to spread a hole, and to distort the film too little about it. It may find none where a hybrid would, and the hybrids' single points may bind one too weakly. That, or a missed form, would make the correlation energy U too low. So a hole was also relaxed in HSE06 directly, with the metals pushed back from one O near the defect, and the spin set there. It began from r²SCAN's lowest minimum, or from the form with no hole, and r²SCAN's starts may include its result. In \"HSE06, relaxed\", levels and comparisons between sites take the lower of the two forms, unless that hole went over 4.2 Å away. Where it's over 0.1 eV the lower, those comparisons leave out the other methods' values that involve this charge, as a film's means always do. They leave out those values in every method where HSE06's hole didn't stay at the defect, and r²SCAN's lies over 0.2 eV above one that spread or went elsewhere. A formation energy has the Fermi level at the same method's conduction edge and has Kumagai and Oba's correction for a charge's images. A level (q/q′) is the Fermi level at which those charges' lowest forms tie. Unless they say otherwise, levels are counted from the same method's conduction edge in the perfect cell, with its atoms at rest, so a positive one is in the band. The valence edge is that cell's highest filled level, and a level under it means that the holes would rather be in the band. Two charges' forms may lie at different places, and what is calculated from both then includes the energy of that move. A site that has no such form, as one that traps nothing, has no value. At 30 sites of ten such defects in three compositions, r²SCAN's search was repeated with up to twice the starts and other random shakes. Of their 55 forms, 51 kept their energy within 0.05 eV. The other four differed by 0.3 to 0.5 eV (20 to 35% of r²SCAN's mean gap), two each way, so a search can miss a lower form. In cells four times as large, relaxed again in r²SCAN at the lower cutoff and with no new search, 55 formation energies moved by 0.13 eV, and 39 levels by 0.12 (root mean squares; both about 9% of that gap). Those of charged added O, of two holes and of two trapped electrons moved by up to 0.5. One lone hole spread further there. At the same structures, 16 r²SCAN levels differed in VASP by 0.04 eV, and 47 formation energies by 0.08 (root mean squares; 3 and 6% of that gap). From each method's conduction edge, 27 two-electron levels of added O, and of N, F or Cl in an O's place, lay on average 0.60 eV higher in r²SCAN than in the RPA with G₀W₀'s edge, and 0.42 higher in HSE06 (20 and 14% of G₀W₀'s gap). DD-PBE0's and HISS's differed from the RPA's by 2 and 4% of it (root mean squares). No energy or level of this defect in an amorphous film was compared with a measurement, so those and their trends with composition are unchecked. We found no sound measured energy of a peroxide of In, Ga or Zn. In crystals, the enthalpies of making Li₂O₂, SrO₂ and BaO₂ from their metals' oxides and O₂ were compared with measured ones, at 298 K and with r²SCAN's harmonic modes. HSE06's were too high by 0.29 eV for each added O (a root mean square; 49% of their size), which misses our bar of 0.2 eV, DD-PBE0's by 49%, HISS's by 41% and r²SCAN's by 27%. HSE06's changes between metals were off by 17% of the measured changes, within our bar of 50%. In crystalline β-Ga₂O₃ a spin resonance is put down to a hole that traps itself on one O, though that is disputed. r²SCAN's search found none there, which is a miss. HSE06's direct relaxation was added after that, and so doesn't count, but traps one, with its level 0.14 eV (3% of the gap) over the valence edge. HSE06's gap of amorphous InGaZnO₄ is 21% under measured ones, and DD-PBE0's and HISS's are 8 to 9% over."], "members": [{"member": "cell 1, site 133", "HSE06, relaxed": -1.86}, {"member": "cell 2, site 154", "note": "Its defect led to a lower form of the cell.", "r²SCAN": -1.07, "HSE06": -1.7, "DD-PBE0": -2.01, "HISS": -2.22, "HSE06, relaxed": -1.56}, {"member": "cell 3, site 124", "r²SCAN": -0.99, "HSE06": -1.51, "DD-PBE0": -1.81, "HISS": -2.02, "HSE06, relaxed": -1.47}, {"member": "cell 4, site 128", "HSE06, relaxed": -1.76}, {"member": "cell 5, site 143", "r²SCAN": -1.03, "HSE06": -1.6, "DD-PBE0": -1.91, "HISS": -2.14, "HSE06, relaxed": -1.55}, {"member": "cell 6, site 76", "HSE06, relaxed": -2.1}, {"member": "cell 7, site 90", "note": "Its defect led to a lower form of the cell.", "r²SCAN": -1.38, "HSE06": -1.75, "DD-PBE0": -2.05, "HISS": -2.27, "HSE06, relaxed": -1.76}], "agreement": {"margin": 0.05, "all methods": {"on_each_member's_sign": {"agree": 4, "disagree": 0}, "on_each_pair's_order": {"agree": 3, "disagree": 0, "too_close_to_tell": 3}}, "r²SCAN against HSE06, relaxed": {"on_each_member's_sign": {"agree": 4, "disagree": 0}, "on_each_pair's_order": {"agree": 4, "disagree": 0, "too_close_to_tell": 2}, "mean_difference": 0.468, "mean_absolute_difference_as_percent_of_the_mean_size": 29.5, "mean_absolute_difference_in_changes_between_members_as_percent_of_their_mean_size": 48.9}, "HSE06 against HSE06, relaxed": {"on_each_member's_sign": {"agree": 4, "disagree": 0}, "on_each_pair's_order": {"agree": 4, "disagree": 0, "too_close_to_tell": 2}, "mean_difference": -0.055, "mean_absolute_difference_as_percent_of_the_mean_size": 3.8, "mean_absolute_difference_in_changes_between_members_as_percent_of_their_mean_size": 52.3}, "DD-PBE0 against HSE06, relaxed": {"on_each_member's_sign": {"agree": 4, "disagree": 0}, "on_each_pair's_order": {"agree": 4, "disagree": 0, "too_close_to_tell": 2}, "mean_difference": -0.36, "mean_absolute_difference_as_percent_of_the_mean_size": 22.7, "mean_absolute_difference_in_changes_between_members_as_percent_of_their_mean_size": 56.8}, "HISS against HSE06, relaxed": {"on_each_member's_sign": {"agree": 4, "disagree": 0}, "on_each_pair's_order": {"agree": 4, "disagree": 0, "too_close_to_tell": 2}, "mean_difference": -0.578, "mean_absolute_difference_as_percent_of_the_mean_size": 36.4, "mean_absolute_difference_in_changes_between_members_as_percent_of_their_mean_size": 55.7}}}, {"quantity": "the level (+2/0) over the valence edge, in eV", "methods_and_checks": ["Plane-wave PAW DFT in our DFT code, in periodic amorphous cells of about 72 metal atoms that a learned potential quenched and r²SCAN relaxed. r²SCAN found the structures, and the hybrids are single points there. DD-PBE0 has 1/ε∞ of exact exchange, and HISS is a double range-separated hybrid. Each site is an O that was chosen for having the largest share of its cell's highest filled level in r²SCAN. \"HSE06, relaxed\" is no single point, but has each structure converged again in HSE06. At each charge DFT relaxed starting structures about the site. Where a first round of those gave a form of the wanted sort, with an even number of electrons, a learned potential proposed more. The lowest form of that sort was taken, which needn't be the lowest in the cell. Where hops were searched, it then settled, step by step, into any lower minimum that it reaches with its charge kept, either over less than 0.2 eV or, if that minimum is no hop away, by a way no higher than its lowest hop. The film wasn't annealed about it. No atom comes or goes, and charge 0 is the perfect film. At +2 two O are bonded, as a peroxide. The first starts lay within about 3.5 Å of the chosen O, and were followed wherever they relaxed to. At +1 one hole is trapped, within 4.2 Å of the chosen O, and may lie on other atoms. A single hole counts as trapped if two atoms have at least 0.45 of its spin in r²SCAN, by Hirshfeld's moments. r²SCAN tends to spread a hole, and to distort the film too little about it. It may find none where a hybrid would, and the hybrids' single points may bind one too weakly. That, or a missed form, would make the correlation energy U too low. So a hole was also relaxed in HSE06 directly, with the metals pushed back from one O near the defect, and the spin set there. It began from r²SCAN's lowest minimum, or from the form with no hole, and r²SCAN's starts may include its result. In \"HSE06, relaxed\", levels and comparisons between sites take the lower of the two forms, unless that hole went over 4.2 Å away. Where it's over 0.1 eV the lower, those comparisons leave out the other methods' values that involve this charge, as a film's means always do. They leave out those values in every method where HSE06's hole didn't stay at the defect, and r²SCAN's lies over 0.2 eV above one that spread or went elsewhere. A formation energy has the Fermi level at the same method's conduction edge and has Kumagai and Oba's correction for a charge's images. A level (q/q′) is the Fermi level at which those charges' lowest forms tie. Unless they say otherwise, levels are counted from the same method's conduction edge in the perfect cell, with its atoms at rest, so a positive one is in the band. The valence edge is that cell's highest filled level, and a level under it means that the holes would rather be in the band. Two charges' forms may lie at different places, and what is calculated from both then includes the energy of that move. A site that has no such form, as one that traps nothing, has no value. At 30 sites of ten such defects in three compositions, r²SCAN's search was repeated with up to twice the starts and other random shakes. Of their 55 forms, 51 kept their energy within 0.05 eV. The other four differed by 0.3 to 0.5 eV (20 to 35% of r²SCAN's mean gap), two each way, so a search can miss a lower form. In cells four times as large, relaxed again in r²SCAN at the lower cutoff and with no new search, 55 formation energies moved by 0.13 eV, and 39 levels by 0.12 (root mean squares; both about 9% of that gap). Those of charged added O, of two holes and of two trapped electrons moved by up to 0.5. One lone hole spread further there. At the same structures, 16 r²SCAN levels differed in VASP by 0.04 eV, and 47 formation energies by 0.08 (root mean squares; 3 and 6% of that gap). From each method's conduction edge, 27 two-electron levels of added O, and of N, F or Cl in an O's place, lay on average 0.60 eV higher in r²SCAN than in the RPA with G₀W₀'s edge, and 0.42 higher in HSE06 (20 and 14% of G₀W₀'s gap). DD-PBE0's and HISS's differed from the RPA's by 2 and 4% of it (root mean squares). No energy or level of this defect in an amorphous film was compared with a measurement, so those and their trends with composition are unchecked. We found no sound measured energy of a peroxide of In, Ga or Zn. In crystals, the enthalpies of making Li₂O₂, SrO₂ and BaO₂ from their metals' oxides and O₂ were compared with measured ones, at 298 K and with r²SCAN's harmonic modes. HSE06's were too high by 0.29 eV for each added O (a root mean square; 49% of their size), which misses our bar of 0.2 eV, DD-PBE0's by 49%, HISS's by 41% and r²SCAN's by 27%. HSE06's changes between metals were off by 17% of the measured changes, within our bar of 50%. In crystalline β-Ga₂O₃ a spin resonance is put down to a hole that traps itself on one O, though that is disputed. r²SCAN's search found none there, which is a miss. HSE06's direct relaxation was added after that, and so doesn't count, but traps one, with its level 0.14 eV (3% of the gap) over the valence edge. HSE06's gap of amorphous InGaZnO₄ is 21% under measured ones, and DD-PBE0's and HISS's are 8 to 9% over."], "members": [{"member": "cell 1, site 133", "r²SCAN": -0.2, "HSE06": 0.65, "DD-PBE0": 1.03, "HISS": 1.01, "HSE06, relaxed": 0.71}, {"member": "cell 2, site 154", "note": "Its defect led to a lower form of the cell.", "r²SCAN": -0.27, "HSE06": 0.62, "DD-PBE0": 1.0, "HISS": 1.01, "HSE06, relaxed": 0.67}, {"member": "cell 3, site 124", "r²SCAN": -0.14, "HSE06": 0.76, "DD-PBE0": 1.14, "HISS": 1.17, "HSE06, relaxed": 0.82}, {"member": "cell 4, site 128", "r²SCAN": -0.39, "HSE06": 0.58, "DD-PBE0": 0.96, "HISS": 1.04, "HSE06, relaxed": 0.61}, {"member": "cell 5, site 143", "r²SCAN": -0.1, "HSE06": 0.82, "DD-PBE0": 1.2, "HISS": 1.3, "HSE06, relaxed": 0.88}, {"member": "cell 6, site 76", "r²SCAN": -0.31, "HSE06": 0.57, "DD-PBE0": 0.95, "HISS": 0.92, "HSE06, relaxed": 0.59}, {"member": "cell 7, site 90", "note": "Its defect led to a lower form of the cell.", "r²SCAN": -0.22, "HSE06": 0.67, "DD-PBE0": 1.05, "HISS": 1.05, "HSE06, relaxed": 0.7}], "agreement": {"margin": 0.05, "all methods": {"on_each_member's_sign": {"agree": 0, "disagree": 7}, "on_each_pair's_order": {"agree": 12, "disagree": 1, "too_close_to_tell": 8}}, "HSE06 against r²SCAN": {"on_each_member's_sign": {"agree": 0, "disagree": 7}, "on_each_pair's_order": {"agree": 14, "disagree": 0, "too_close_to_tell": 7}, "mean_difference": 0.9, "mean_absolute_difference_as_percent_of_the_mean_size": 386.5, "mean_absolute_difference_in_changes_between_members_as_percent_of_their_mean_size": 35.2}, "DD-PBE0 against r²SCAN": {"on_each_member's_sign": {"agree": 0, "disagree": 7}, "on_each_pair's_order": {"agree": 14, "disagree": 0, "too_close_to_tell": 7}, "mean_difference": 1.28, "mean_absolute_difference_as_percent_of_the_mean_size": 549.7, "mean_absolute_difference_in_changes_between_members_as_percent_of_their_mean_size": 35.2}, "HISS against r²SCAN": {"on_each_member's_sign": {"agree": 0, "disagree": 7}, "on_each_pair's_order": {"agree": 12, "disagree": 1, "too_close_to_tell": 8}, "mean_difference": 1.3, "mean_absolute_difference_as_percent_of_the_mean_size": 560.1, "mean_absolute_difference_in_changes_between_members_as_percent_of_their_mean_size": 81.3}, "HSE06, relaxed against r²SCAN": {"on_each_member's_sign": {"agree": 0, "disagree": 7}, "on_each_pair's_order": {"agree": 15, "disagree": 0, "too_close_to_tell": 6}, "mean_difference": 0.944, "mean_absolute_difference_as_percent_of_the_mean_size": 405.5, "mean_absolute_difference_in_changes_between_members_as_percent_of_their_mean_size": 37.5}}}, {"quantity": "the level (+2/+1) over the valence edge, in eV", "methods_and_checks": ["Plane-wave PAW DFT in our DFT code, in periodic amorphous cells of about 72 metal atoms that a learned potential quenched and r²SCAN relaxed. r²SCAN found the structures, and the hybrids are single points there. DD-PBE0 has 1/ε∞ of exact exchange, and HISS is a double range-separated hybrid. Each site is an O that was chosen for having the largest share of its cell's highest filled level in r²SCAN. \"HSE06, relaxed\" is no single point, but has each structure converged again in HSE06. At each charge DFT relaxed starting structures about the site. Where a first round of those gave a form of the wanted sort, with an even number of electrons, a learned potential proposed more. The lowest form of that sort was taken, which needn't be the lowest in the cell. Where hops were searched, it then settled, step by step, into any lower minimum that it reaches with its charge kept, either over less than 0.2 eV or, if that minimum is no hop away, by a way no higher than its lowest hop. The film wasn't annealed about it. No atom comes or goes, and charge 0 is the perfect film. At +2 two O are bonded, as a peroxide. The first starts lay within about 3.5 Å of the chosen O, and were followed wherever they relaxed to. At +1 one hole is trapped, within 4.2 Å of the chosen O, and may lie on other atoms. A single hole counts as trapped if two atoms have at least 0.45 of its spin in r²SCAN, by Hirshfeld's moments. r²SCAN tends to spread a hole, and to distort the film too little about it. It may find none where a hybrid would, and the hybrids' single points may bind one too weakly. That, or a missed form, would make the correlation energy U too low. So a hole was also relaxed in HSE06 directly, with the metals pushed back from one O near the defect, and the spin set there. It began from r²SCAN's lowest minimum, or from the form with no hole, and r²SCAN's starts may include its result. In \"HSE06, relaxed\", levels and comparisons between sites take the lower of the two forms, unless that hole went over 4.2 Å away. Where it's over 0.1 eV the lower, those comparisons leave out the other methods' values that involve this charge, as a film's means always do. They leave out those values in every method where HSE06's hole didn't stay at the defect, and r²SCAN's lies over 0.2 eV above one that spread or went elsewhere. A formation energy has the Fermi level at the same method's conduction edge and has Kumagai and Oba's correction for a charge's images. A level (q/q′) is the Fermi level at which those charges' lowest forms tie. Unless they say otherwise, levels are counted from the same method's conduction edge in the perfect cell, with its atoms at rest, so a positive one is in the band. The valence edge is that cell's highest filled level, and a level under it means that the holes would rather be in the band. Two charges' forms may lie at different places, and what is calculated from both then includes the energy of that move. A site that has no such form, as one that traps nothing, has no value. At 30 sites of ten such defects in three compositions, r²SCAN's search was repeated with up to twice the starts and other random shakes. Of their 55 forms, 51 kept their energy within 0.05 eV. The other four differed by 0.3 to 0.5 eV (20 to 35% of r²SCAN's mean gap), two each way, so a search can miss a lower form. In cells four times as large, relaxed again in r²SCAN at the lower cutoff and with no new search, 55 formation energies moved by 0.13 eV, and 39 levels by 0.12 (root mean squares; both about 9% of that gap). Those of charged added O, of two holes and of two trapped electrons moved by up to 0.5. One lone hole spread further there. At the same structures, 16 r²SCAN levels differed in VASP by 0.04 eV, and 47 formation energies by 0.08 (root mean squares; 3 and 6% of that gap). From each method's conduction edge, 27 two-electron levels of added O, and of N, F or Cl in an O's place, lay on average 0.60 eV higher in r²SCAN than in the RPA with G₀W₀'s edge, and 0.42 higher in HSE06 (20 and 14% of G₀W₀'s gap). DD-PBE0's and HISS's differed from the RPA's by 2 and 4% of it (root mean squares). No energy or level of this defect in an amorphous film was compared with a measurement, so those and their trends with composition are unchecked. We found no sound measured energy of a peroxide of In, Ga or Zn. In crystals, the enthalpies of making Li₂O₂, SrO₂ and BaO₂ from their metals' oxides and O₂ were compared with measured ones, at 298 K and with r²SCAN's harmonic modes. HSE06's were too high by 0.29 eV for each added O (a root mean square; 49% of their size), which misses our bar of 0.2 eV, DD-PBE0's by 49%, HISS's by 41% and r²SCAN's by 27%. HSE06's changes between metals were off by 17% of the measured changes, within our bar of 50%. In crystalline β-Ga₂O₃ a spin resonance is put down to a hole that traps itself on one O, though that is disputed. r²SCAN's search found none there, which is a miss. HSE06's direct relaxation was added after that, and so doesn't count, but traps one, with its level 0.14 eV (3% of the gap) over the valence edge. HSE06's gap of amorphous InGaZnO₄ is 21% under measured ones, and DD-PBE0's and HISS's are 8 to 9% over."], "members": [{"member": "cell 1, site 133", "HSE06, relaxed": 1.15}, {"member": "cell 2, site 154", "note": "Its defect led to a lower form of the cell.", "r²SCAN": -0.39, "HSE06": 0.92, "DD-PBE0": 1.31, "HISS": 1.31, "HSE06, relaxed": 0.82}, {"member": "cell 3, site 124", "r²SCAN": -0.19, "HSE06": 1.03, "DD-PBE0": 1.41, "HISS": 1.47, "HSE06, relaxed": 1.04}, {"member": "cell 4, site 128", "note": "Its charges' forms lie 2.6 Å apart.", "HSE06, relaxed": 0.89}, {"member": "cell 5, site 143", "note": "Its charges' forms lie 2.2 Å apart.", "r²SCAN": -0.14, "HSE06": 1.19, "DD-PBE0": 1.57, "HISS": 1.79, "HSE06, relaxed": 1.22}, {"member": "cell 6, site 76", "note": "Its charges' forms lie 4.0 Å apart.", "HSE06, relaxed": 1.0}, {"member": "cell 7, site 90", "note": "Its defect led to a lower form of the cell.", "r²SCAN": 0.07, "HSE06": 1.13, "DD-PBE0": 1.51, "HISS": 1.54, "HSE06, relaxed": 1.14}], "agreement": {"margin": 0.05, "all methods": {"on_each_member's_sign": {"agree": 1, "disagree": 3}, "on_each_pair's_order": {"agree": 4, "disagree": 1, "too_close_to_tell": 1}}, "r²SCAN against HSE06, relaxed": {"on_each_member's_sign": {"agree": 1, "disagree": 3}, "on_each_pair's_order": {"agree": 4, "disagree": 1, "too_close_to_tell": 1}, "mean_difference": -1.22, "mean_absolute_difference_as_percent_of_the_mean_size": 115.4, "mean_absolute_difference_in_changes_between_members_as_percent_of_their_mean_size": 68.5}, "HSE06 against HSE06, relaxed": {"on_each_member's_sign": {"agree": 4, "disagree": 0}, "on_each_pair's_order": {"agree": 6, "disagree": 0}, "mean_difference": 0.0125, "mean_absolute_difference_as_percent_of_the_mean_size": 3.6, "mean_absolute_difference_in_changes_between_members_as_percent_of_their_mean_size": 30.0}, "DD-PBE0 against HSE06, relaxed": {"on_each_member's_sign": {"agree": 4, "disagree": 0}, "on_each_pair's_order": {"agree": 6, "disagree": 0}, "mean_difference": 0.395, "mean_absolute_difference_as_percent_of_the_mean_size": 37.4, "mean_absolute_difference_in_changes_between_members_as_percent_of_their_mean_size": 32.3}, "HISS against HSE06, relaxed": {"on_each_member's_sign": {"agree": 4, "disagree": 0}, "on_each_pair's_order": {"agree": 6, "disagree": 0}, "mean_difference": 0.473, "mean_absolute_difference_as_percent_of_the_mean_size": 44.8, "mean_absolute_difference_in_changes_between_members_as_percent_of_their_mean_size": 43.8}}}, {"quantity": "the level (+1/0) over the valence edge, in eV", "methods_and_checks": ["Plane-wave PAW DFT in our DFT code, in periodic amorphous cells of about 72 metal atoms that a learned potential quenched and r²SCAN relaxed. r²SCAN found the structures, and the hybrids are single points there. DD-PBE0 has 1/ε∞ of exact exchange, and HISS is a double range-separated hybrid. Each site is an O that was chosen for having the largest share of its cell's highest filled level in r²SCAN. \"HSE06, relaxed\" is no single point, but has each structure converged again in HSE06. At each charge DFT relaxed starting structures about the site. Where a first round of those gave a form of the wanted sort, with an even number of electrons, a learned potential proposed more. The lowest form of that sort was taken, which needn't be the lowest in the cell. Where hops were searched, it then settled, step by step, into any lower minimum that it reaches with its charge kept, either over less than 0.2 eV or, if that minimum is no hop away, by a way no higher than its lowest hop. The film wasn't annealed about it. No atom comes or goes, and charge 0 is the perfect film. At +2 two O are bonded, as a peroxide. The first starts lay within about 3.5 Å of the chosen O, and were followed wherever they relaxed to. At +1 one hole is trapped, within 4.2 Å of the chosen O, and may lie on other atoms. A single hole counts as trapped if two atoms have at least 0.45 of its spin in r²SCAN, by Hirshfeld's moments. r²SCAN tends to spread a hole, and to distort the film too little about it. It may find none where a hybrid would, and the hybrids' single points may bind one too weakly. That, or a missed form, would make the correlation energy U too low. So a hole was also relaxed in HSE06 directly, with the metals pushed back from one O near the defect, and the spin set there. It began from r²SCAN's lowest minimum, or from the form with no hole, and r²SCAN's starts may include its result. In \"HSE06, relaxed\", levels and comparisons between sites take the lower of the two forms, unless that hole went over 4.2 Å away. Where it's over 0.1 eV the lower, those comparisons leave out the other methods' values that involve this charge, as a film's means always do. They leave out those values in every method where HSE06's hole didn't stay at the defect, and r²SCAN's lies over 0.2 eV above one that spread or went elsewhere. A formation energy has the Fermi level at the same method's conduction edge and has Kumagai and Oba's correction for a charge's images. A level (q/q′) is the Fermi level at which those charges' lowest forms tie. Unless they say otherwise, levels are counted from the same method's conduction edge in the perfect cell, with its atoms at rest, so a positive one is in the band. The valence edge is that cell's highest filled level, and a level under it means that the holes would rather be in the band. Two charges' forms may lie at different places, and what is calculated from both then includes the energy of that move. A site that has no such form, as one that traps nothing, has no value. At 30 sites of ten such defects in three compositions, r²SCAN's search was repeated with up to twice the starts and other random shakes. Of their 55 forms, 51 kept their energy within 0.05 eV. The other four differed by 0.3 to 0.5 eV (20 to 35% of r²SCAN's mean gap), two each way, so a search can miss a lower form. In cells four times as large, relaxed again in r²SCAN at the lower cutoff and with no new search, 55 formation energies moved by 0.13 eV, and 39 levels by 0.12 (root mean squares; both about 9% of that gap). Those of charged added O, of two holes and of two trapped electrons moved by up to 0.5. One lone hole spread further there. At the same structures, 16 r²SCAN levels differed in VASP by 0.04 eV, and 47 formation energies by 0.08 (root mean squares; 3 and 6% of that gap). From each method's conduction edge, 27 two-electron levels of added O, and of N, F or Cl in an O's place, lay on average 0.60 eV higher in r²SCAN than in the RPA with G₀W₀'s edge, and 0.42 higher in HSE06 (20 and 14% of G₀W₀'s gap). DD-PBE0's and HISS's differed from the RPA's by 2 and 4% of it (root mean squares). No energy or level of this defect in an amorphous film was compared with a measurement, so those and their trends with composition are unchecked. We found no sound measured energy of a peroxide of In, Ga or Zn. In crystals, the enthalpies of making Li₂O₂, SrO₂ and BaO₂ from their metals' oxides and O₂ were compared with measured ones, at 298 K and with r²SCAN's harmonic modes. HSE06's were too high by 0.29 eV for each added O (a root mean square; 49% of their size), which misses our bar of 0.2 eV, DD-PBE0's by 49%, HISS's by 41% and r²SCAN's by 27%. HSE06's changes between metals were off by 17% of the measured changes, within our bar of 50%. In crystalline β-Ga₂O₃ a spin resonance is put down to a hole that traps itself on one O, though that is disputed. r²SCAN's search found none there, which is a miss. HSE06's direct relaxation was added after that, and so doesn't count, but traps one, with its level 0.14 eV (3% of the gap) over the valence edge. HSE06's gap of amorphous InGaZnO₄ is 21% under measured ones, and DD-PBE0's and HISS's are 8 to 9% over."], "members": [{"member": "cell 1, site 133", "HSE06, relaxed": 0.27}, {"member": "cell 2, site 154", "note": "Its defect led to a lower form of the cell.", "r²SCAN": -0.15, "HSE06": 0.32, "DD-PBE0": 0.68, "HISS": 0.71, "HSE06, relaxed": 0.51}, {"member": "cell 3, site 124", "r²SCAN": -0.09, "HSE06": 0.49, "DD-PBE0": 0.86, "HISS": 0.87, "HSE06, relaxed": 0.6}, {"member": "cell 4, site 128", "HSE06, relaxed": 0.34}, {"member": "cell 5, site 143", "r²SCAN": -0.06, "HSE06": 0.45, "DD-PBE0": 0.82, "HISS": 0.81, "HSE06, relaxed": 0.55}, {"member": "cell 6, site 76", "HSE06, relaxed": 0.17}, {"member": "cell 7, site 90", "note": "Its defect led to a lower form of the cell.", "r²SCAN": -0.5, "HSE06": 0.21, "DD-PBE0": 0.58, "HISS": 0.56, "HSE06, relaxed": 0.26}], "agreement": {"margin": 0.05, "all methods": {"on_each_member's_sign": {"agree": 0, "disagree": 4}, "on_each_pair's_order": {"agree": 4, "disagree": 0, "too_close_to_tell": 2}}, "r²SCAN against HSE06, relaxed": {"on_each_member's_sign": {"agree": 0, "disagree": 4}, "on_each_pair's_order": {"agree": 4, "disagree": 0, "too_close_to_tell": 2}, "mean_difference": -0.68, "mean_absolute_difference_as_percent_of_the_mean_size": 141.7, "mean_absolute_difference_in_changes_between_members_as_percent_of_their_mean_size": 45.3}, "HSE06 against HSE06, relaxed": {"on_each_member's_sign": {"agree": 4, "disagree": 0}, "on_each_pair's_order": {"agree": 4, "disagree": 0, "too_close_to_tell": 2}, "mean_difference": -0.113, "mean_absolute_difference_as_percent_of_the_mean_size": 23.4, "mean_absolute_difference_in_changes_between_members_as_percent_of_their_mean_size": 40.6}, "DD-PBE0 against HSE06, relaxed": {"on_each_member's_sign": {"agree": 4, "disagree": 0}, "on_each_pair's_order": {"agree": 4, "disagree": 0, "too_close_to_tell": 2}, "mean_difference": 0.255, "mean_absolute_difference_as_percent_of_the_mean_size": 53.1, "mean_absolute_difference_in_changes_between_members_as_percent_of_their_mean_size": 43.4}, "HISS against HSE06, relaxed": {"on_each_member's_sign": {"agree": 4, "disagree": 0}, "on_each_pair's_order": {"agree": 4, "disagree": 0, "too_close_to_tell": 2}, "mean_difference": 0.258, "mean_absolute_difference_as_percent_of_the_mean_size": 53.6, "mean_absolute_difference_in_changes_between_members_as_percent_of_their_mean_size": 29.2}}}, {"quantity": "the correlation energy U, which is the second electron's level less the first's, in eV", "methods_and_checks": ["Plane-wave PAW DFT in our DFT code, in periodic amorphous cells of about 72 metal atoms that a learned potential quenched and r²SCAN relaxed. r²SCAN found the structures, and the hybrids are single points there. DD-PBE0 has 1/ε∞ of exact exchange, and HISS is a double range-separated hybrid. Each site is an O that was chosen for having the largest share of its cell's highest filled level in r²SCAN. \"HSE06, relaxed\" is no single point, but has each structure converged again in HSE06. At each charge DFT relaxed starting structures about the site. Where a first round of those gave a form of the wanted sort, with an even number of electrons, a learned potential proposed more. The lowest form of that sort was taken, which needn't be the lowest in the cell. Where hops were searched, it then settled, step by step, into any lower minimum that it reaches with its charge kept, either over less than 0.2 eV or, if that minimum is no hop away, by a way no higher than its lowest hop. The film wasn't annealed about it. No atom comes or goes, and charge 0 is the perfect film. At +2 two O are bonded, as a peroxide. The first starts lay within about 3.5 Å of the chosen O, and were followed wherever they relaxed to. At +1 one hole is trapped, within 4.2 Å of the chosen O, and may lie on other atoms. A single hole counts as trapped if two atoms have at least 0.45 of its spin in r²SCAN, by Hirshfeld's moments. r²SCAN tends to spread a hole, and to distort the film too little about it. It may find none where a hybrid would, and the hybrids' single points may bind one too weakly. That, or a missed form, would make the correlation energy U too low. So a hole was also relaxed in HSE06 directly, with the metals pushed back from one O near the defect, and the spin set there. It began from r²SCAN's lowest minimum, or from the form with no hole, and r²SCAN's starts may include its result. In \"HSE06, relaxed\", levels and comparisons between sites take the lower of the two forms, unless that hole went over 4.2 Å away. Where it's over 0.1 eV the lower, those comparisons leave out the other methods' values that involve this charge, as a film's means always do. They leave out those values in every method where HSE06's hole didn't stay at the defect, and r²SCAN's lies over 0.2 eV above one that spread or went elsewhere. A formation energy has the Fermi level at the same method's conduction edge and has Kumagai and Oba's correction for a charge's images. A level (q/q′) is the Fermi level at which those charges' lowest forms tie. Unless they say otherwise, levels are counted from the same method's conduction edge in the perfect cell, with its atoms at rest, so a positive one is in the band. The valence edge is that cell's highest filled level, and a level under it means that the holes would rather be in the band. Two charges' forms may lie at different places, and what is calculated from both then includes the energy of that move. A site that has no such form, as one that traps nothing, has no value. At 30 sites of ten such defects in three compositions, r²SCAN's search was repeated with up to twice the starts and other random shakes. Of their 55 forms, 51 kept their energy within 0.05 eV. The other four differed by 0.3 to 0.5 eV (20 to 35% of r²SCAN's mean gap), two each way, so a search can miss a lower form. In cells four times as large, relaxed again in r²SCAN at the lower cutoff and with no new search, 55 formation energies moved by 0.13 eV, and 39 levels by 0.12 (root mean squares; both about 9% of that gap). Those of charged added O, of two holes and of two trapped electrons moved by up to 0.5. One lone hole spread further there. At the same structures, 16 r²SCAN levels differed in VASP by 0.04 eV, and 47 formation energies by 0.08 (root mean squares; 3 and 6% of that gap). From each method's conduction edge, 27 two-electron levels of added O, and of N, F or Cl in an O's place, lay on average 0.60 eV higher in r²SCAN than in the RPA with G₀W₀'s edge, and 0.42 higher in HSE06 (20 and 14% of G₀W₀'s gap). DD-PBE0's and HISS's differed from the RPA's by 2 and 4% of it (root mean squares). No energy or level of this defect in an amorphous film was compared with a measurement, so those and their trends with composition are unchecked. We found no sound measured energy of a peroxide of In, Ga or Zn. In crystals, the enthalpies of making Li₂O₂, SrO₂ and BaO₂ from their metals' oxides and O₂ were compared with measured ones, at 298 K and with r²SCAN's harmonic modes. HSE06's were too high by 0.29 eV for each added O (a root mean square; 49% of their size), which misses our bar of 0.2 eV, DD-PBE0's by 49%, HISS's by 41% and r²SCAN's by 27%. HSE06's changes between metals were off by 17% of the measured changes, within our bar of 50%. In crystalline β-Ga₂O₃ a spin resonance is put down to a hole that traps itself on one O, though that is disputed. r²SCAN's search found none there, which is a miss. HSE06's direct relaxation was added after that, and so doesn't count, but traps one, with its level 0.14 eV (3% of the gap) over the valence edge. HSE06's gap of amorphous InGaZnO₄ is 21% under measured ones, and DD-PBE0's and HISS's are 8 to 9% over."], "members": [{"member": "cell 1, site 133", "HSE06, relaxed": -0.88}, {"member": "cell 2, site 154", "note": "Its defect led to a lower form of the cell.", "r²SCAN": 0.25, "HSE06": -0.6, "DD-PBE0": -0.63, "HISS": -0.6, "HSE06, relaxed": -0.32}, {"member": "cell 3, site 124", "r²SCAN": 0.1, "HSE06": -0.55, "DD-PBE0": -0.56, "HISS": -0.6, "HSE06, relaxed": -0.44}, {"member": "cell 4, site 128", "note": "Its charges' forms lie 2.6 Å apart.", "HSE06, relaxed": -0.55}, {"member": "cell 5, site 143", "note": "Its charges' forms lie 2.2 Å apart.", "r²SCAN": 0.08, "HSE06": -0.74, "DD-PBE0": -0.76, "HISS": -0.98, "HSE06, relaxed": -0.67}, {"member": "cell 6, site 76", "note": "Its charges' forms lie 4.0 Å apart.", "HSE06, relaxed": -0.84}, {"member": "cell 7, site 90", "note": "Its defect led to a lower form of the cell.", "r²SCAN": -0.57, "HSE06": -0.92, "DD-PBE0": -0.93, "HISS": -0.98, "HSE06, relaxed": -0.88}], "agreement": {"margin": 0.05, "all methods": {"on_each_member's_sign": {"agree": 1, "disagree": 3}, "on_each_pair's_order": {"agree": 3, "disagree": 1, "too_close_to_tell": 2}}, "r²SCAN against HSE06, relaxed": {"on_each_member's_sign": {"agree": 1, "disagree": 3}, "on_each_pair's_order": {"agree": 5, "disagree": 0, "too_close_to_tell": 1}, "mean_difference": 0.542, "mean_absolute_difference_as_percent_of_the_mean_size": 93.9, "mean_absolute_difference_in_changes_between_members_as_percent_of_their_mean_size": 70.7}, "HSE06 against HSE06, relaxed": {"on_each_member's_sign": {"agree": 4, "disagree": 0}, "on_each_pair's_order": {"agree": 5, "disagree": 0, "too_close_to_tell": 1}, "mean_difference": -0.125, "mean_absolute_difference_as_percent_of_the_mean_size": 21.6, "mean_absolute_difference_in_changes_between_members_as_percent_of_their_mean_size": 39.8}, "DD-PBE0 against HSE06, relaxed": {"on_each_member's_sign": {"agree": 4, "disagree": 0}, "on_each_pair's_order": {"agree": 5, "disagree": 1}, "mean_difference": -0.143, "mean_absolute_difference_as_percent_of_the_mean_size": 24.7, "mean_absolute_difference_in_changes_between_members_as_percent_of_their_mean_size": 42.4}, "HISS against HSE06, relaxed": {"on_each_member's_sign": {"agree": 4, "disagree": 0}, "on_each_pair's_order": {"agree": 4, "disagree": 0, "too_close_to_tell": 2}, "mean_difference": -0.212, "mean_absolute_difference_as_percent_of_the_mean_size": 36.8, "mean_absolute_difference_in_changes_between_members_as_percent_of_their_mean_size": 39.3}}}, {"quantity": "the formation energy at charge +2, in eV", "methods_and_checks": ["Plane-wave PAW DFT in our DFT code, in periodic amorphous cells of about 72 metal atoms that a learned potential quenched and r²SCAN relaxed. r²SCAN found the structures, and the hybrids are single points there. DD-PBE0 has 1/ε∞ of exact exchange, and HISS is a double range-separated hybrid. Each site is an O that was chosen for having the largest share of its cell's highest filled level in r²SCAN. \"HSE06, relaxed\" is no single point, but has each structure converged again in HSE06. At each charge DFT relaxed starting structures about the site. Where a first round of those gave a form of the wanted sort, with an even number of electrons, a learned potential proposed more. The lowest form of that sort was taken, which needn't be the lowest in the cell. Where hops were searched, it then settled, step by step, into any lower minimum that it reaches with its charge kept, either over less than 0.2 eV or, if that minimum is no hop away, by a way no higher than its lowest hop. The film wasn't annealed about it. No atom comes or goes, and charge 0 is the perfect film. At +2 two O are bonded, as a peroxide. The first starts lay within about 3.5 Å of the chosen O, and were followed wherever they relaxed to. At +1 one hole is trapped, within 4.2 Å of the chosen O, and may lie on other atoms. A single hole counts as trapped if two atoms have at least 0.45 of its spin in r²SCAN, by Hirshfeld's moments. r²SCAN tends to spread a hole, and to distort the film too little about it. It may find none where a hybrid would, and the hybrids' single points may bind one too weakly. That, or a missed form, would make the correlation energy U too low. So a hole was also relaxed in HSE06 directly, with the metals pushed back from one O near the defect, and the spin set there. It began from r²SCAN's lowest minimum, or from the form with no hole, and r²SCAN's starts may include its result. In \"HSE06, relaxed\", levels and comparisons between sites take the lower of the two forms, unless that hole went over 4.2 Å away. Where it's over 0.1 eV the lower, those comparisons leave out the other methods' values that involve this charge, as a film's means always do. They leave out those values in every method where HSE06's hole didn't stay at the defect, and r²SCAN's lies over 0.2 eV above one that spread or went elsewhere. A formation energy has the Fermi level at the same method's conduction edge and has Kumagai and Oba's correction for a charge's images. A level (q/q′) is the Fermi level at which those charges' lowest forms tie. Unless they say otherwise, levels are counted from the same method's conduction edge in the perfect cell, with its atoms at rest, so a positive one is in the band. The valence edge is that cell's highest filled level, and a level under it means that the holes would rather be in the band. Two charges' forms may lie at different places, and what is calculated from both then includes the energy of that move. A site that has no such form, as one that traps nothing, has no value. At 30 sites of ten such defects in three compositions, r²SCAN's search was repeated with up to twice the starts and other random shakes. Of their 55 forms, 51 kept their energy within 0.05 eV. The other four differed by 0.3 to 0.5 eV (20 to 35% of r²SCAN's mean gap), two each way, so a search can miss a lower form. In cells four times as large, relaxed again in r²SCAN at the lower cutoff and with no new search, 55 formation energies moved by 0.13 eV, and 39 levels by 0.12 (root mean squares; both about 9% of that gap). Those of charged added O, of two holes and of two trapped electrons moved by up to 0.5. One lone hole spread further there. At the same structures, 16 r²SCAN levels differed in VASP by 0.04 eV, and 47 formation energies by 0.08 (root mean squares; 3 and 6% of that gap). From each method's conduction edge, 27 two-electron levels of added O, and of N, F or Cl in an O's place, lay on average 0.60 eV higher in r²SCAN than in the RPA with G₀W₀'s edge, and 0.42 higher in HSE06 (20 and 14% of G₀W₀'s gap). DD-PBE0's and HISS's differed from the RPA's by 2 and 4% of it (root mean squares). No energy or level of this defect in an amorphous film was compared with a measurement, so those and their trends with composition are unchecked. We found no sound measured energy of a peroxide of In, Ga or Zn. In crystals, the enthalpies of making Li₂O₂, SrO₂ and BaO₂ from their metals' oxides and O₂ were compared with measured ones, at 298 K and with r²SCAN's harmonic modes. HSE06's were too high by 0.29 eV for each added O (a root mean square; 49% of their size), which misses our bar of 0.2 eV, DD-PBE0's by 49%, HISS's by 41% and r²SCAN's by 27%. HSE06's changes between metals were off by 17% of the measured changes, within our bar of 50%. In crystalline β-Ga₂O₃ a spin resonance is put down to a hole that traps itself on one O, though that is disputed. r²SCAN's search found none there, which is a miss. HSE06's direct relaxation was added after that, and so doesn't count, but traps one, with its level 0.14 eV (3% of the gap) over the valence edge. HSE06's gap of amorphous InGaZnO₄ is 21% under measured ones, and DD-PBE0's and HISS's are 8 to 9% over."], "members": [{"member": "cell 1, site 133", "r²SCAN": 2.33, "HSE06": 2.81, "DD-PBE0": 3.41, "HISS": 3.84, "HSE06, relaxed": 2.84}, {"member": "cell 2, site 154", "note": "Its defect led to a lower form of the cell.", "r²SCAN": 2.39, "HSE06": 2.79, "DD-PBE0": 3.4, "HISS": 3.84, "HSE06, relaxed": 2.81}, {"member": "cell 3, site 124", "r²SCAN": 2.08, "HSE06": 2.47, "DD-PBE0": 3.07, "HISS": 3.44, "HSE06, relaxed": 2.5}, {"member": "cell 4, site 128", "r²SCAN": 2.61, "HSE06": 2.87, "DD-PBE0": 3.48, "HISS": 3.72, "HSE06, relaxed": 2.96}, {"member": "cell 5, site 143", "r²SCAN": 2.14, "HSE06": 2.46, "DD-PBE0": 3.06, "HISS": 3.3, "HSE06, relaxed": 2.43}, {"member": "cell 6, site 76", "r²SCAN": 2.83, "HSE06": 3.33, "DD-PBE0": 3.94, "HISS": 4.41, "HSE06, relaxed": 3.36}, {"member": "cell 7, site 90", "note": "Its defect led to a lower form of the cell.", "r²SCAN": 2.19, "HSE06": 2.58, "DD-PBE0": 3.18, "HISS": 3.57, "HSE06, relaxed": 2.64}], "agreement": {"margin": 0.05, "all methods": {"on_each_member's_sign": {"agree": 7, "disagree": 0}, "on_each_pair's_order": {"agree": 16, "disagree": 3, "too_close_to_tell": 2}}, "HSE06 against r²SCAN": {"on_each_member's_sign": {"agree": 7, "disagree": 0}, "on_each_pair's_order": {"agree": 18, "disagree": 0, "too_close_to_tell": 3}, "mean_difference": 0.391, "mean_absolute_difference_as_percent_of_the_mean_size": 16.5, "mean_absolute_difference_in_changes_between_members_as_percent_of_their_mean_size": 31.0}, "DD-PBE0 against r²SCAN": {"on_each_member's_sign": {"agree": 7, "disagree": 0}, "on_each_pair's_order": {"agree": 18, "disagree": 0, "too_close_to_tell": 3}, "mean_difference": 0.996, "mean_absolute_difference_as_percent_of_the_mean_size": 42.1, "mean_absolute_difference_in_changes_between_members_as_percent_of_their_mean_size": 31.3}, "HISS against r²SCAN": {"on_each_member's_sign": {"agree": 7, "disagree": 0}, "on_each_pair's_order": {"agree": 16, "disagree": 3, "too_close_to_tell": 2}, "mean_difference": 1.36, "mean_absolute_difference_as_percent_of_the_mean_size": 57.6, "mean_absolute_difference_in_changes_between_members_as_percent_of_their_mean_size": 64.9}, "HSE06, relaxed against r²SCAN": {"on_each_member's_sign": {"agree": 7, "disagree": 0}, "on_each_pair's_order": {"agree": 18, "disagree": 1, "too_close_to_tell": 2}, "mean_difference": 0.424, "mean_absolute_difference_as_percent_of_the_mean_size": 17.9, "mean_absolute_difference_in_changes_between_members_as_percent_of_their_mean_size": 31.6}}}, {"quantity": "the formation energy at charge +1, in eV", "methods_and_checks": ["Plane-wave PAW DFT in our DFT code, in periodic amorphous cells of about 72 metal atoms that a learned potential quenched and r²SCAN relaxed. r²SCAN found the structures, and the hybrids are single points there. DD-PBE0 has 1/ε∞ of exact exchange, and HISS is a double range-separated hybrid. Each site is an O that was chosen for having the largest share of its cell's highest filled level in r²SCAN. \"HSE06, relaxed\" is no single point, but has each structure converged again in HSE06. At each charge DFT relaxed starting structures about the site. Where a first round of those gave a form of the wanted sort, with an even number of electrons, a learned potential proposed more. The lowest form of that sort was taken, which needn't be the lowest in the cell. Where hops were searched, it then settled, step by step, into any lower minimum that it reaches with its charge kept, either over less than 0.2 eV or, if that minimum is no hop away, by a way no higher than its lowest hop. The film wasn't annealed about it. No atom comes or goes, and charge 0 is the perfect film. At +2 two O are bonded, as a peroxide. The first starts lay within about 3.5 Å of the chosen O, and were followed wherever they relaxed to. At +1 one hole is trapped, within 4.2 Å of the chosen O, and may lie on other atoms. A single hole counts as trapped if two atoms have at least 0.45 of its spin in r²SCAN, by Hirshfeld's moments. r²SCAN tends to spread a hole, and to distort the film too little about it. It may find none where a hybrid would, and the hybrids' single points may bind one too weakly. That, or a missed form, would make the correlation energy U too low. So a hole was also relaxed in HSE06 directly, with the metals pushed back from one O near the defect, and the spin set there. It began from r²SCAN's lowest minimum, or from the form with no hole, and r²SCAN's starts may include its result. In \"HSE06, relaxed\", levels and comparisons between sites take the lower of the two forms, unless that hole went over 4.2 Å away. Where it's over 0.1 eV the lower, those comparisons leave out the other methods' values that involve this charge, as a film's means always do. They leave out those values in every method where HSE06's hole didn't stay at the defect, and r²SCAN's lies over 0.2 eV above one that spread or went elsewhere. A formation energy has the Fermi level at the same method's conduction edge and has Kumagai and Oba's correction for a charge's images. A level (q/q′) is the Fermi level at which those charges' lowest forms tie. Unless they say otherwise, levels are counted from the same method's conduction edge in the perfect cell, with its atoms at rest, so a positive one is in the band. The valence edge is that cell's highest filled level, and a level under it means that the holes would rather be in the band. Two charges' forms may lie at different places, and what is calculated from both then includes the energy of that move. A site that has no such form, as one that traps nothing, has no value. At 30 sites of ten such defects in three compositions, r²SCAN's search was repeated with up to twice the starts and other random shakes. Of their 55 forms, 51 kept their energy within 0.05 eV. The other four differed by 0.3 to 0.5 eV (20 to 35% of r²SCAN's mean gap), two each way, so a search can miss a lower form. In cells four times as large, relaxed again in r²SCAN at the lower cutoff and with no new search, 55 formation energies moved by 0.13 eV, and 39 levels by 0.12 (root mean squares; both about 9% of that gap). Those of charged added O, of two holes and of two trapped electrons moved by up to 0.5. One lone hole spread further there. At the same structures, 16 r²SCAN levels differed in VASP by 0.04 eV, and 47 formation energies by 0.08 (root mean squares; 3 and 6% of that gap). From each method's conduction edge, 27 two-electron levels of added O, and of N, F or Cl in an O's place, lay on average 0.60 eV higher in r²SCAN than in the RPA with G₀W₀'s edge, and 0.42 higher in HSE06 (20 and 14% of G₀W₀'s gap). DD-PBE0's and HISS's differed from the RPA's by 2 and 4% of it (root mean squares). No energy or level of this defect in an amorphous film was compared with a measurement, so those and their trends with composition are unchecked. We found no sound measured energy of a peroxide of In, Ga or Zn. In crystals, the enthalpies of making Li₂O₂, SrO₂ and BaO₂ from their metals' oxides and O₂ were compared with measured ones, at 298 K and with r²SCAN's harmonic modes. HSE06's were too high by 0.29 eV for each added O (a root mean square; 49% of their size), which misses our bar of 0.2 eV, DD-PBE0's by 49%, HISS's by 41% and r²SCAN's by 27%. HSE06's changes between metals were off by 17% of the measured changes, within our bar of 50%. In crystalline β-Ga₂O₃ a spin resonance is put down to a hole that traps itself on one O, though that is disputed. r²SCAN's search found none there, which is a miss. HSE06's direct relaxation was added after that, and so doesn't count, but traps one, with its level 0.14 eV (3% of the gap) over the valence edge. HSE06's gap of amorphous InGaZnO₄ is 21% under measured ones, and DD-PBE0's and HISS's are 8 to 9% over."], "members": [{"member": "cell 1, site 133", "HSE06, relaxed": 1.86}, {"member": "cell 2, site 154", "note": "Its defect led to a lower form of the cell.", "r²SCAN": 1.07, "HSE06": 1.7, "DD-PBE0": 2.01, "HISS": 2.22, "HSE06, relaxed": 1.56}, {"member": "cell 3, site 124", "r²SCAN": 0.99, "HSE06": 1.51, "DD-PBE0": 1.81, "HISS": 2.02, "HSE06, relaxed": 1.47}, {"member": "cell 4, site 128", "HSE06, relaxed": 1.76}, {"member": "cell 5, site 143", "r²SCAN": 1.03, "HSE06": 1.6, "DD-PBE0": 1.91, "HISS": 2.14, "HSE06, relaxed": 1.55}, {"member": "cell 6, site 76", "HSE06, relaxed": 2.1}, {"member": "cell 7, site 90", "note": "Its defect led to a lower form of the cell.", "r²SCAN": 1.38, "HSE06": 1.75, "DD-PBE0": 2.05, "HISS": 2.27, "HSE06, relaxed": 1.76}], "agreement": {"margin": 0.05, "all methods": {"on_each_member's_sign": {"agree": 4, "disagree": 0}, "on_each_pair's_order": {"agree": 3, "disagree": 0, "too_close_to_tell": 3}}, "r²SCAN against HSE06, relaxed": {"on_each_member's_sign": {"agree": 4, "disagree": 0}, "on_each_pair's_order": {"agree": 4, "disagree": 0, "too_close_to_tell": 2}, "mean_difference": -0.468, "mean_absolute_difference_as_percent_of_the_mean_size": 29.5, "mean_absolute_difference_in_changes_between_members_as_percent_of_their_mean_size": 48.9}, "HSE06 against HSE06, relaxed": {"on_each_member's_sign": {"agree": 4, "disagree": 0}, "on_each_pair's_order": {"agree": 4, "disagree": 0, "too_close_to_tell": 2}, "mean_difference": 0.055, "mean_absolute_difference_as_percent_of_the_mean_size": 3.8, "mean_absolute_difference_in_changes_between_members_as_percent_of_their_mean_size": 52.3}, "DD-PBE0 against HSE06, relaxed": {"on_each_member's_sign": {"agree": 4, "disagree": 0}, "on_each_pair's_order": {"agree": 4, "disagree": 0, "too_close_to_tell": 2}, "mean_difference": 0.36, "mean_absolute_difference_as_percent_of_the_mean_size": 22.7, "mean_absolute_difference_in_changes_between_members_as_percent_of_their_mean_size": 56.8}, "HISS against HSE06, relaxed": {"on_each_member's_sign": {"agree": 4, "disagree": 0}, "on_each_pair's_order": {"agree": 4, "disagree": 0, "too_close_to_tell": 2}, "mean_difference": 0.578, "mean_absolute_difference_as_percent_of_the_mean_size": 36.4, "mean_absolute_difference_in_changes_between_members_as_percent_of_their_mean_size": 55.7}}}]}